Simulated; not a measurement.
{"formula": "PtTe", "space_group": "Cmcm", "property": "plasma frequency and Fermi velocity", "method": {"name": "r²SCAN", "program": "The DFT code and BoltzTraP2 26.3.1", "known_error": "In our tests on 28 metals, its plasma frequencies missed the measured ones by 13% in the median and were mostly too high, most of all in the magnets Fe and FeSn, at 1.7 and 2.6 times the measured."}, "notes": ["BoltzTraP2 interpolated the bands from 972 irreducible k-points. The sums over the Fermi surface are at 300 K, without spin–orbit coupling. The plasma frequency is Drude's, unscreened. All electrons are taken to have one mean free path λ, which isn't calculated. Correlations that make electrons heavier are left out."], "structure": {"cell": {"a": 5.385, "b": 7.609, "c": 4.362}, "sites": [["Pt", "4c", 0, 0.1113, 0.25], ["Te", "4c", 0, 0.6932, 0.25]], "relaxed_in": "r²SCAN", "starting_structure": "a calculated one from the Alexandria database"}, "values": {"plasma_frequency_eV": 6.28, "rms_fermi_velocity_1e5_m_per_s": 9.69, "resistivity_times_mean_free_path_1e-16_ohm_m2": 12.5, "lowest_plasma_frequency_eV": 2.9, "highest_plasma_frequency_eV": 8.82, "resistivity_times_mean_free_path_along_best_axis_1e-16_ohm_m2": 6.7, "resistivity_times_mean_free_path_along_worst_axis_1e-16_ohm_m2": 51.4}, "ground_state": {"method": "r²SCAN", "program": "dft", "energy_above_hull_meV_per_atom": 109, "magnetic_order": "none"}, "notes_on_the_results": {"notes": ["The plasma frequency is 8.82 eV along a, 5.67 along c and 2.90 along b, with a root mean square of 6.28. On their own k-mesh, these sums have 0.36 states per eV and atom at the Fermi level.", "The resistivity times λ is 6.70 × 10⁻¹⁶ Ω m² along a, 13.8 along c and 51.4 along b, with a harmonic mean of 12.5.", "The remaining notes are on the crystal's structure and ground state.", "The crystal lies 109 meV per atom above another structure of this formula, a measured one (COD 8104022) in space group R-3m."]}, "run_times": {"this_property": ["r²SCAN single point with band energies, 4 runs (4 atoms, 504 k-points): from 13 s (bands at 374 k-points) to 21 s (bands at 320 k-points) on 4 vCPUs (AMD EPYC), summing to 64 s.", "r²SCAN single point with band energies (4 atoms, 504 k-points, bands at 972 k-points): 9 s on 16 vCPUs (AMD EPYC).", "BoltzTraP2, band interpolation and Boltzmann transport, 3 runs (4 atoms, 4 bands): from 9 s (155 irreducible k-points) to 11 s (972 irreducible k-points) on 4 vCPUs (AMD EPYC), summing to 29 s.", "Together these used 8.6 vCPU-minutes."]}}